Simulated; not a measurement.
{"formula": "Mg3SnTe4", "space_group": "P2/c", "property": "spin–orbit splittings at the band edges", "method": {"name": "r²SCAN with spin–orbit coupling", "program": "dft", "known_error": "In our tests on 11 semiconductors with no atom heavier than tellurium, r²SCAN's split-off energies were typically 5% under the measured ones (in Carrier and Wei, arXiv:cond-mat/0403409), while its gaps are usually too narrow, and its spin splittings have had only one test against measurement (Sakano et al., arXiv:1205.3005)."}, "notes": ["The bands, and so the gap, were made self-consistent with spin–orbit coupling, with no atom moved.", "The crystal has an inversion, which with time reversal keeps every level twofold, so no band's spins are split.", "Coordinates of k are in the reciprocal axes of the conventional cell.", "The remaining notes are on the crystal's structure and ground state.", "Without spin–orbit coupling, a narrow gap in r²SCAN+rVV10 of a compound of Sb, Te, Hg or Tl can be too wide as well as too narrow."], "values": {"r²SCAN_gap_without_the_coupling_eV": 0.71, "r²SCAN_gap_with_the_coupling_eV": 0.67, "valence_top_at": "near k = (0.11, 0.23, 0.11)", "conduction_bottom_at": "near k = (0.32, 0, −0.32)", "valence_spin_splitting_meV": 0, "valence_spin_splitting_coefficient_α_eV_Å": 0, "conduction_spin_splitting_meV": 0, "conduction_spin_splitting_coefficient_α_eV_Å": 0}, "structure": {"cell": {"a": 7.409, "b": 8.557, "c": 7.401, "beta": 109.41}, "sites": [["Mg", "2e", 0, 0.1234, 0.25], ["Mg", "2e", 0, 0.6264, 0.25], ["Mg", "2f", 0.5, 0.8768, 0.25], ["Sn", "2f", 0.5, 0.3737, 0.25], ["Te", "4g", 0.2348, 0.3664, 0.501], ["Te", "4g", 0.2463, 0.1176, 0.9911]], "relaxed_in": "r²SCAN+rVV10", "starting_structure": "a calculated one from the Alexandria database"}, "ground_state": {"method": "r²SCAN+rVV10", "program": "dft", "energy_above_hull_meV_per_atom": 49, "magnetic_order": "none"}, "notes_on_the_results": {"notes": ["Without the coupling, neither edge is a threefold level that lies clear of the other bands, so no split-off energy is given."]}, "run_times": {"this_property": ["r²SCAN single point (16 atoms, 3×3×3 k-mesh): 15 s on 4 vCPUs (AMD EPYC).", "r²SCAN single point (16 atoms, 90 k-points): 9 s on 16 vCPUs (AMD EPYC).", "r²SCAN single point with band energies, 3 runs (16 atoms, 60 k-points): from 14 s (bands at 37 k-points) to 23 s (bands at 125 k-points) on 16 vCPUs (AMD EPYC), summing to 57 s.", "r²SCAN+SOC single point with band energies (16 atoms, 40 k-points, with a search for the band edges over many further k-points): 48 s on 16 vCPUs (AMD EPYC).", "Together these used 31 vCPU-minutes."]}}